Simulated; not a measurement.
{"material": "amorphous SiO₂/largely crystalline HfO₂ with an oxide layer of 75% W and 25% Y", "family": "dipole layers between amorphous silica and largely crystalline hafnia", "design": {"dopant": "Y", "codopant": "W", "share": 75}, "added_cations_1e14_per_cm2": {"W": 5.44, "Y": 1.81}, "method": "Learned potentials made this structure. NEP89 quenched the two films, and PET-MAD relaxed them, and then, with every mass set to 25 u, melted the middle of the stack at 5000 K, held it at 3200 K for 4.5 ps, cooled it to 1400 K in 9 ps and then to 100 K, and relaxed it. r²SCAN at 500 eV (PAW, Γ point, dipole correction) then relaxed it for up to 12 steps, towards 0.12 eV/Å. Atoms tagged 0 stayed where the potentials put them, and those tagged 2 moved as one body. The undoped stacks' and crystalline oxides' values were calculated beforehand in the DFT code, with the same PAW files. A threshold shift is the vacuum step of a blank, which is the same stack with a layer of HfO₂, less this stack's.", "check_against_measurements": "This method missed its check: for six elements, differences between mean shifts were 0.32 V off, where 0.25 was allowed and predicting no change gives 0.44. That supports a large change's direction, and not its size. The other quantities are unchecked. No measured shift was compared for W. Measured with Y alone, in other stacks: −0.14 V for 0.1 nm of its oxide, and −0.22 V for 0.7 nm (Zheng et al., IEEE Transactions on Electron Devices, 2022).", "limits": "There is no silicon channel, gate metal or fixed charge, and the layer was put at the interface by hand. The potentials have no explicit long-range electrostatics. PET-MAD's energies favour large dipoles more than r²SCAN's do, so it probably exaggerates differences between layers. The slab's free faces can set its gap. The melt's height is fixed by an assumed volume for each oxide, which the added thickness mostly repeats.", "note": "This is one small glass. Its step scatters from glass to glass by 0.6 to 1.2 V, depending on the layer, so only the mean of many is a prediction. A state's shares are as the DFT code divides it among the atoms, and another division would give other shares.", "zero_of_the_shifts": "The blank only adds HfO₂ to HfO₂, which should shift nothing, yet its vacuum step lies 0.26 ± 0.05 V from that of the stack with no layer, for an unknown cause. So the zero of these shifts is unsure by about that much, and those from the blank were mostly more negative than the measured ones. This layer's mean shift is negative from the blank and positive from the stack with no layer, so the calculation doesn't show which way it moves a threshold.", "threshold_shift_of_all_cells_V": {"mean": -0.235, "standard_error": 0.076, "cells": 127, "mean_from_the_stack_with_no_layer": 0.027}, "r2SCAN": {"vacuum_step_hafnia_less_silica_eV": -1.78, "slab_gap_eV": 2.527, "highest_filled_state_shares": {"O": 0.96, "Si": 0.02, "Hf": 0.01, "W": 0.01, "Y": 0.01}, "lowest_empty_state_shares": {"O": 0.39, "Si": 0.0, "Hf": 0.07, "W": 0.54, "Y": 0.0}, "threshold_shift_V": 0.187, "largest_force_left_eV_per_angstrom": 0.663, "dopants": {"W": {"effective_coordination_number": 4.5, "oxygen_bond_angstrom": 1.842, "share_of_its_oxygens_on_Si": 0.17, "share_of_its_oxygens_on_Hf": 0.6}, "Y": {"effective_coordination_number": 5.23, "oxygen_bond_angstrom": 2.24, "share_of_its_oxygens_on_Si": 0.56, "share_of_its_oxygens_on_Hf": 0.22}}, "Si_O_Si_bridges": 42, "oxygens_on_one_Si": 12, "O_O_bonds": 0}, "structure_from_the_learned_potentials": {"cell_angstrom": [10.5, 10.5, 30.0], "elements": "O O O Si O O Si O O Si Si Si O O Si Si O Si O Si O Si Si Si O O Si O Si O O O Si Si O O Si O O Si O O Si O O O O O O O O O O Si O Si Si O O Si O O O O O O O O Si O O O O O O O Hf Hf Hf Hf Hf Hf O Hf O Hf O O O O Hf O Hf O O O Hf O O Hf O O O O O O Hf Hf O O O O Hf Hf O O O O O O O O O O Hf O O O O O Hf Hf Hf Hf O Hf O Hf O O O O O Hf W O O O O O W W O O O O O W O W O O O O O O O O O W O Y Y", "tags": "10010000100000111011110111110010001010000100001011110011000110000111010121122221211111121222112222112211111121212121211121222121221122221212122111111111111111111111111111111", "positions_angstrom": [[0.596, 2.964, 13.365], [1.394, 6.51, 7.282], [8.62, 4.161, 5.025], [0.753, 6.461, 10.769], [8.257, 10.079, 8.565], [5.277, 7.773, 5.497], [3.845, 8.242, 6.065], [9.301, 0.424, 6.463], [5.675, 8.692, 9.585], [4.896, 7.31, 8.775], [1.675, 0.043, 8.65], [8.517, 4.153, 8.153], [9.757, 8.275, 7.196], [2.667, 0.768, 7.613], [7.172, 9.421, 9.774], [6.708, 1.805, 10.905], [5.416, 2.272, 11.778], [6.628, 7.547, 6.35], [4.39, 6.145, 9.695], [2.57, 0.388, 11.738], [3.958, 2.355, 9.68], [8.814, 8.109, 12.013], [4.367, 3.67, 6.068], [7.102, 9.758, 14.941], [5.841, 9.022, 14.066], [0.704, 4.866, 11.092], [7.935, 4.299, 11.307], [4.193, 0.346, 14.942], [2.022, 5.938, 5.9], [6.277, 7.185, 7.917], [8.158, 8.38, 10.556], [3.202, 4.806, 5.933], [3.911, 0.792, 6.603], [8.727, 9.536, 7.114], [6.515, 2.428, 9.399], [3.847, 7.892, 7.668], [4.307, 9.632, 13.858], [3.892, 2.138, 5.645], [4.679, 3.568, 7.657], [0.535, 7.675, 8.003], [0.061, 2.708, 6.194], [7.984, 2.637, 11.47], [7.195, 4.681, 5.695], [7.486, 8.92, 6.283], [1.434, 8.998, 8.246], [0.747, 5.16, 5.183], [10.288, 7.2, 11.898], [3.81, 9.864, 5.822], [0.132, 6.975, 9.394], [6.923, 0.218, 10.751], [9.48, 9.363, 12.713], [3.656, 4.401, 11.444], [7.202, 4.192, 7.233], [10.064, 4.243, 5.844], [7.746, 7.313, 12.921], [3.742, 6.006, 11.204], [5.148, 2.332, 8.585], [7.341, 6.294, 5.634], [0.371, 0.977, 8.449], [3.974, 2.823, 11.232], [2.279, 0.034, 10.158], [2.702, 7.331, 5.31], [9.688, 4.899, 7.296], [8.979, 2.593, 8.269], [5.714, 4.137, 5.217], [2.315, 6.846, 11.022], [4.635, 6.741, 12.288], [8.267, 4.67, 9.711], [9.943, 1.676, 7.318], [1.298, 10.478, 12.603], [5.21, 1.019, 7.599], [2.796, 1.988, 11.92], [9.949, 0.846, 24.975], [0.225, 10.019, 15.023], [10.009, 9.726, 21.217], [1.2, 3.239, 22.959], [2.952, 4.656, 23.44], [1.2, 1.994, 24.547], [8.206, 7.238, 24.55], [10.133, 5.983, 18.976], [6.452, 4.657, 23.44], [6.621, 0.306, 19.69], [7.308, 4.03, 19.113], [8.234, 8.007, 20.899], [9.32, 4.779, 17.384], [2.932, 0.281, 19.42], [6.48, 9.571, 21.365], [8.211, 8.488, 22.968], [8.226, 9.446, 19.437], [1.202, 5.767, 23.16], [9.953, 9.902, 23.453], [1.203, 8.488, 22.967], [1.282, 3.258, 20.75], [8.232, 6.224, 19.778], [9.956, 8.535, 24.93], [2.951, 8.536, 24.923], [8.201, 1.991, 24.545], [2.95, 3.289, 24.915], [10.099, 7.135, 20.927], [7.983, 3.228, 20.764], [9.95, 3.287, 24.92], [4.701, 0.518, 23.156], [3.312, 0.911, 17.57], [4.724, 6.937, 19.241], [5.144, 2.653, 15.995], [2.916, 9.674, 21.291], [4.708, 8.274, 20.843], [3.017, 5.799, 19.315], [4.703, 5.771, 23.152], [1.414, 7.027, 19.164], [6.449, 3.288, 24.911], [9.73, 7.458, 17.833], [2.949, 9.905, 23.449], [6.175, 6.269, 13.461], [2.956, 6.094, 24.968], [6.41, 4.444, 21.39], [8.203, 0.514, 23.161], [0.614, 1.537, 19.831], [8.929, 2.812, 15.283], [2.96, 4.406, 21.28], [2.951, 0.848, 24.971], [6.406, 7.089, 20.88], [1.199, 0.516, 23.162], [4.699, 3.244, 22.957], [6.451, 9.905, 23.448], [6.288, 1.885, 20.914], [6.453, 6.094, 24.968], [7.22, 5.161, 15.0], [8.207, 3.239, 22.959], [8.204, 5.767, 23.156], [9.983, 8.795, 16.406], [4.725, 3.22, 20.859], [4.7, 1.994, 24.541], [4.704, 7.24, 24.547], [9.952, 6.092, 24.972], [9.953, 4.654, 23.445], [2.966, 5.933, 17.243], [1.203, 7.239, 24.551], [4.735, 9.834, 19.495], [6.454, 8.536, 24.92], [3.132, 1.992, 20.424], [4.702, 8.493, 22.964], [6.449, 0.848, 24.969], [1.326, 8.209, 20.832], [0.354, 4.644, 12.972], [5.836, 1.341, 18.226], [3.181, 8.514, 14.21], [1.247, 7.639, 15.695], [3.016, 7.098, 21.059], [3.909, 10.125, 12.342], [6.39, 5.731, 19.28], [8.747, 4.491, 15.69], [6.602, 4.946, 11.951], [8.578, 1.401, 19.871], [10.014, 5.274, 14.683], [6.631, 6.22, 17.684], [1.664, 5.723, 13.465], [3.182, 7.201, 15.927], [1.272, 4.49, 19.23], [9.945, 0.127, 19.504], [1.21, 9.652, 19.313], [3.814, 8.469, 16.879], [4.587, 6.475, 15.01], [8.214, 8.7, 15.538], [9.887, 4.002, 21.136], [7.768, 0.442, 14.124], [4.76, 4.475, 19.304], [6.36, 10.372, 16.274], [9.868, 10.425, 17.735], [4.908, 1.072, 16.565], [9.063, 4.759, 12.375], [9.793, 0.875, 13.654], [1.069, 8.509, 13.561]]}, "structure_after_r2SCAN": {"cell_angstrom": [10.5, 10.5, 30.0], "elements": "O O O Si O O Si O O Si Si Si O O Si Si O Si O Si O Si Si Si O O Si O Si O O O Si Si O O Si O O Si O O Si O O O O O O O O O O Si O Si Si O O Si O O O O O O O O Si O O O O O O O Hf Hf Hf Hf Hf Hf O Hf O Hf O O O O Hf O Hf O O O Hf O O Hf O O O O O O Hf Hf O O O O Hf Hf O O O O O O O O O O Hf O O O O O Hf Hf Hf Hf O Hf O Hf O O O O O Hf W O O O O O W W O O O O O W O W O O O O O O O O O W O Y Y", "tags": "10010000100000111011110111110010001010000100001011110011000110000111010121122221211111121222112222112211111121212121211121222121221122221212122111111111111111111111111111111", "positions_angstrom": [[0.486, 2.69, 13.191], [1.394, 6.51, 7.282], [8.62, 4.161, 5.025], [0.703, 6.327, 10.722], [8.257, 10.079, 8.565], [5.277, 7.773, 5.497], [3.845, 8.242, 6.065], [9.301, 0.424, 6.463], [5.602, 8.705, 9.56], [4.896, 7.31, 8.775], [1.675, 0.043, 8.65], [8.517, 4.153, 8.153], [9.757, 8.275, 7.196], [2.667, 0.768, 7.613], [7.133, 9.379, 9.706], [6.709, 1.738, 10.879], [5.43, 2.198, 11.773], [6.628, 7.547, 6.35], [4.333, 6.098, 9.602], [2.506, 0.36, 11.742], [3.959, 2.324, 9.681], [8.721, 7.998, 11.802], [4.367, 3.67, 6.068], [6.746, 9.471, 15.022], [5.584, 8.701, 14.053], [0.679, 4.735, 11.045], [7.938, 4.225, 11.285], [3.918, -0.006, 14.741], [2.022, 5.938, 5.9], [6.277, 7.185, 7.917], [8.035, 8.178, 10.352], [3.202, 4.806, 5.933], [3.911, 0.792, 6.603], [8.727, 9.536, 7.114], [6.518, 2.4, 9.396], [3.847, 7.892, 7.668], [4.09, 9.274, 13.654], [3.892, 2.138, 5.645], [4.679, 3.568, 7.657], [0.535, 7.675, 8.003], [0.061, 2.708, 6.194], [7.989, 2.556, 11.456], [7.195, 4.681, 5.695], [7.486, 8.92, 6.283], [1.434, 8.998, 8.246], [0.747, 5.16, 5.183], [10.195, 7.067, 11.815], [3.81, 9.864, 5.822], [0.122, 6.921, 9.365], [6.928, 0.148, 10.737], [9.379, 9.365, 12.26], [3.676, 4.353, 11.417], [7.202, 4.192, 7.233], [10.064, 4.243, 5.844], [7.722, 7.283, 12.826], [3.718, 5.947, 11.115], [5.148, 2.332, 8.585], [7.341, 6.294, 5.634], [0.371, 0.977, 8.449], [3.996, 2.771, 11.236], [2.199, 0.052, 10.172], [2.702, 7.331, 5.31], [9.688, 4.899, 7.296], [8.979, 2.593, 8.269], [5.714, 4.137, 5.217], [2.252, 6.73, 11.023], [4.652, 6.754, 12.105], [8.288, 4.644, 9.715], [9.943, 1.676, 7.318], [1.252, 10.498, 12.654], [5.21, 1.019, 7.599], [2.843, 1.932, 11.963], [9.534, 0.019, 24.445], [-0.265, 9.594, 14.754], [9.546, 8.962, 20.736], [0.785, 2.412, 22.429], [2.538, 3.829, 22.911], [0.785, 1.167, 24.017], [7.791, 6.411, 24.02], [9.76, 5.265, 18.521], [6.037, 3.83, 22.91], [6.144, -0.448, 19.207], [6.81, 3.203, 18.614], [7.797, 7.238, 20.363], [8.919, 3.937, 17.131], [2.624, -0.47, 18.948], [6.083, 8.789, 20.807], [7.796, 7.661, 22.438], [7.817, 8.695, 18.918], [0.787, 4.94, 22.63], [9.538, 9.076, 22.923], [0.788, 7.661, 22.437], [0.882, 2.552, 20.277], [7.811, 5.454, 19.264], [9.541, 7.708, 24.4], [2.536, 7.71, 24.393], [7.786, 1.164, 24.015], [2.534, 2.462, 24.386], [9.691, 6.413, 20.375], [7.576, 2.449, 20.264], [9.535, 2.46, 24.391], [4.286, -0.309, 22.626], [2.598, 0.297, 17.082], [4.337, 6.162, 18.714], [4.424, 2.331, 16.031], [2.566, 8.858, 20.781], [4.289, 7.442, 20.326], [2.607, 5.06, 18.723], [4.288, 4.944, 22.622], [1.027, 6.362, 18.612], [6.034, 2.461, 24.381], [9.335, 6.602, 17.21], [2.534, 9.078, 22.919], [6.113, 6.218, 13.337], [2.541, 5.267, 24.439], [5.962, 3.618, 20.855], [7.788, -0.312, 22.631], [-0.031, 0.896, 19.507], [8.592, 2.497, 14.754], [2.602, 3.587, 20.765], [2.536, 0.021, 24.442], [5.987, 6.276, 20.403], [0.784, -0.311, 22.632], [4.284, 2.417, 22.427], [6.036, 9.078, 22.919], [5.952, 1.05, 20.556], [6.038, 5.267, 24.438], [7.13, 4.974, 14.734], [7.792, 2.412, 22.429], [7.789, 4.94, 22.627], [9.642, 8.182, 16.047], [4.326, 2.314, 20.201], [4.285, 1.167, 24.011], [4.289, 6.414, 24.017], [9.537, 5.266, 24.443], [9.538, 3.827, 22.915], [2.565, 5.299, 16.676], [0.788, 6.412, 24.021], [4.35, 8.962, 18.948], [6.039, 7.709, 24.391], [2.557, 1.181, 20.031], [4.287, 7.666, 22.435], [6.034, 0.021, 24.439], [0.942, 7.469, 20.303], [0.36, 4.387, 12.918], [4.719, 0.899, 18.388], [2.962, 8.153, 13.89], [0.92, 7.269, 15.256], [2.592, 6.299, 20.52], [3.806, 9.943, 12.201], [5.964, 4.927, 18.794], [8.552, 4.102, 15.388], [6.591, 4.878, 11.876], [8.02, 0.658, 19.259], [10.021, 4.844, 14.667], [6.23, 5.407, 17.201], [1.728, 5.34, 13.524], [2.832, 6.657, 15.457], [0.877, 3.794, 18.738], [9.486, -0.566, 19.088], [0.823, 9.032, 18.909], [3.342, 7.886, 16.534], [4.394, 6.096, 14.689], [7.727, 8.283, 15.527], [9.461, 3.317, 20.665], [7.463, 0.105, 14.187], [4.302, 3.728, 18.774], [5.96, 10.114, 16.407], [9.541, 9.782, 17.321], [4.286, 0.685, 16.434], [9.058, 4.671, 12.365], [9.431, 0.664, 13.509], [0.874, 8.474, 13.305]]}, "run_times": ["melt and quench of 2 cells with the learned potential PET-MAD, 64 runs (173 atoms): 2,105 to 6,368 s each on 4 vCPUs (AMD EPYC, Intel Xeon).", "r²SCAN relaxation, 128 runs (173 atoms): 142 to 796 s each on 16 vCPUs (AMD EPYC, Intel Xeon).", "HSE06 single point, 4 runs (173 atoms): 520 to 941 s each on 16 vCPUs (AMD EPYC, Intel Xeon)."]}